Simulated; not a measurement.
{"kind": "a ferroelectric domain wall's energy and its barrier to moving", "material": "ZnSe", "phase": "wurtzite (P6₃mc), whose non-polar parent has flat hexagonal layers. That phase is assumed, and needn't be the stable one, nor switch in practice", "condition": "a bulk crystal strained across its polar axis, by +3% in both directions, with c relaxed, as in a film", "wall": "180° wall on (21-30), an IDB* with a kink every 2½ cells, whose step moves those kinks", "method": "Plane-wave PAW DFT at 0 K, with no applied field and no zero-point energy, in our DFT code, whose builds are named with the runs below. The main method is r²SCAN+rVV10, on whose forces the structures were relaxed. The periodic cell has 108 sites and two walls, and is 36 Å long. Its first two vectors are the single domain's, and its third was free, under that domain's own stress, so that the energies are enthalpies. The two domains were joined at a plane and relaxed, from 3 starts. The learned potential PET-MAD then relaxed 15 shaken or shifted copies of one wall, and DFT tried 1 of the other forms that it found. The step is a climbing elastic band of 7 images, on which one wall moves by 1.34 Å to its next like place, everywhere at once. PET-MAD relaxed 4 starting paths, and DFT 1 of them, with steps that the potential proposed. All that was done again in r²SCAN and PBEsol, each from its own relaxed crystal. The values in LDA and HSE06 are single points on the main method's structures, stretched to each one's own lattice, which tend to agree better than separate relaxations would. Our DFT code's energies are on a 3×2×1 k-mesh through Γ, where the relaxations had it shifted, at a cutoff of 450 eV (300 in HSE06). Its search for lower electronic states was on for each of those points, which were closed shells, without spin. A real wall moves far more easily, by small nuclei and with the help of heat.", "numerical_checks": "In a few early wurtzites and PbTiO₃, VASP's wall energies and barriers on the same structures lay within 3% of these. In 19 walls a search three times as wide changed no energy by over 0.1%, and lowered no barrier by over 3.4 mJ/m² (7%). In short cells of 17 wurtzites and PbTiO₃ the RPA's wall energies lay 3 to 14% over r²SCAN's, and its barriers within 9%. In AgI, CuI and CuBr its energies were 25 to 290% higher, and its barriers up to 41%. In nine fluorites its energies lay within 3%, but for the Pbca wall's, which were about 10 mJ/m² (35 to 71%) lower, and its barriers were up to 54% higher. In longer cells GaN's values moved by under 1%, and the energy and barrier of PbTiO₃'s 90° wall by 1.5 and 11%.", "series": ["The 180° wall on (21-30), an IDB* with a kink every 2½ cells, whose step moves those kinks, in bulk ZnSe that is strained across its polar axis, changing the biaxial strain"], "lab_check": "No measured barrier or binding energy was found, nor any directly measured wall energy, so those are unchecked. The main method met five of six marks on walls' structure and gap, which were set beforehand. At GaN's (10-10) wall one domain's Ga layers lie 7.5 pm along c from the other's N layers, against a measured 8 ± 1 (7% less), and the wall expands by 4.7 pm, against 0 ± 4, which is the miss (1.7% of the planes' spacing; Labat et al., doi:10.1021/acsnano.5b03857). That plane is lower than (11-20), as is seen. The gap there is unchanged within 0.4%, where luminescence suggests a fall of 0.55% (arXiv:1607.04036). That met its mark only barely, so small changes of a gap shouldn't be trusted. In GaN with 31% Sc, the steps between facing columns are 2% larger for the metals, and 15% smaller for N, than those imaged in a film that its authors modelled at that share (arXiv:2312.08645).", "wall_energy_mJ_per_m2": {"r²SCAN+rVV10": 130.8, "r²SCAN": 117.1, "PBEsol": 116.7, "LDA": 135.0, "HSE06": 106.9}, "barrier_to_one_step_mJ_per_m2": {"r²SCAN+rVV10": 70.1, "r²SCAN": 70.1, "PBEsol": 71.7, "LDA": 76.7, "HSE06": 68.2}, "agreement": "The methods agree on the sign of the wall's energy, and span 21% of the largest value. The methods agree on the sign of the barrier, and span 11% of the largest value.", "frame": "The wall lies in the xy plane, with the domain A above it and B below, and a step moves it upwards, so that B grows. From the non-polar parent, A's cations are shifted against its anions towards +x, and B's towards −x, and at a 90° wall both towards +z as well. A row is a line of atoms along x.", "in_r²SCAN+rVV10": {"single_domain": {"lattice_Å": {"a": 4.101, "c": 6.433}, "tensile_stress_GPa": {"a": 3.7, "c": 0.0}, "change_of_polarisation_as_the_wall_passes_by_Berry_phases_µC_per_cm2": 109.5}, "expansion_across_the_wall_pm": 10, "offset_of_A's_cation_lattice_from_B's_along_x_and_y_pm": [107, 0], "rows_across_the_wall": {"columns": "element, height above the wall (Å), shift along x (Å) from the middle of its three anions in the basal plane and the two along c", "rows": ["Zn -8.5 -0.760", "Zn -7.6 -0.760", "Zn -7.2 -0.760", "Zn -6.3 -0.759", "Zn -5.8 -0.763", "Zn -4.9 -0.761", "Zn -4.5 -0.765", "Zn -3.6 -0.753", "Zn -3.1 -0.757", "Zn -2.2 -0.744", "Zn -1.8 -0.686", "Zn -0.9 -0.671", "Zn -0.4 -0.678", "Zn 0.4 0.678", "Zn 0.9 0.671", "Zn 1.8 0.686", "Zn 2.2 0.744", "Zn 3.1 0.757", "Zn 3.6 0.753", "Zn 4.5 0.765", "Zn 4.9 0.761", "Zn 5.8 0.763", "Zn 6.3 0.759", "Zn 7.2 0.760", "Zn 7.6 0.760", "Zn 8.5 0.760", "Zn 8.9 0.760"]}, "bonds_and_charges": {"about": "An ion's neighbours are the counter-ions within 1.27 times the mean of its three shortest bonds.", "in_a_domain": {"Zn": {"ions_by_number_of_neighbours": {"4": 2}, "shortest_mean_longest_bond_Å": [2.456, 2.479, 2.487], "least_and_most_Bader_charge": [0.85, 0.85]}, "Se": {"least_and_most_Bader_charge": [-0.85, -0.85]}}, "within_2.9_Å_of_the_wall": {"Zn": {"ions_by_number_of_neighbours": {"4": 8}, "shortest_mean_longest_bond_Å": [2.456, 2.482, 2.538], "least_and_most_Bader_charge": [0.85, 0.85]}, "Se": {"least_and_most_Bader_charge": [-0.86, -0.84]}}, "the_same_at_the_top_of_the_step": {"Zn": {"ions_by_number_of_neighbours": {"3": 1, "4": 8}, "shortest_mean_longest_bond_Å": [2.434, 2.476, 2.536], "least_and_most_Bader_charge": [0.85, 0.86]}, "Se": {"least_and_most_Bader_charge": [-0.91, -0.84]}}}, "step": {"wall's_area_in_the_cell_Å2": 69.8, "images'_energies_meV": [0, 145, 304, 252, 181, 252, 304, 145, 0], "share_of_the_step's_dipole_by_formal_charges": [0.0, 0.11, 0.29, 0.4, 0.5, 0.6, 0.71, 0.89, 1.0], "furthest_move": "Zn, by 1.10 Å", "order": "The cell's 2 moving rows go one after another.", "field_that_would_tilt_every_image_below_the_start_to_first_order_MV_per_cm": 20.0}}, "in_r²SCAN": {"lattice_Å": {"a": 4.12, "c": 6.463}, "tensile_stress_GPa": {"a": 3.6, "c": 0.0}, "change_of_polarisation_as_the_wall_passes_by_Berry_phases_µC_per_cm2": 108.8}, "in_PBEsol": {"lattice_Å": {"a": 4.096, "c": 6.419}, "tensile_stress_GPa": {"a": 3.5, "c": 0.0}, "change_of_polarisation_as_the_wall_passes_by_Berry_phases_µC_per_cm2": 110.0}, "band_edges": {"about": "On the k-mesh, with the potentials lined up in the middles of the domains.", "r²SCAN+rVV10": {"gap_of_a_single_domain_eV": 1.718, "gap_of_the_cell_with_walls_eV": 1.707, "shifts_of_its_valence_and_conduction_edges_eV": [0.02, 0.01]}, "HSE06": {"gap_of_a_single_domain_eV": 2.14, "gap_of_the_cell_with_walls_eV": 2.127, "shifts_of_its_valence_and_conduction_edges_eV": [0.03, 0.01]}}, "structure_in_r²SCAN+rVV10": {"about": "The atoms within 5.5 Å of the plane where the domains were joined, in Å.", "cell": [[6.433, 0.0, 0.0], [0.0, 10.849, 0.0], [0.0, 3.883, 36.443]], "atoms": ["Zn -0.543 6.983 -4.970", "Se 3.434 6.967 -4.971", "Zn 2.671 9.290 -4.531", "Se 0.216 9.305 -4.509", "Zn -0.539 3.110 -3.615", "Se 3.439 3.099 -3.641", "Zn 2.675 5.415 -3.176", "Se 0.221 5.434 -3.181", "Zn -0.534 10.092 -2.261", "Se 3.443 10.059 -2.296", "Zn 2.654 1.516 -1.917", "Se 0.187 1.564 -1.822", "Zn -0.552 6.269 -0.984", "Se 3.410 6.183 -0.940", "Zn 2.659 8.490 -0.550", "Se 0.191 8.553 -0.467", "Zn 0.544 2.359 0.554", "Se 3.012 2.296 0.471", "Zn 3.755 4.581 0.987", "Se -0.207 4.666 0.944", "Zn 0.548 9.333 1.921", "Se 3.015 9.285 1.827", "Zn 3.737 0.757 2.265", "Se -0.240 0.790 2.300", "Zn 0.528 5.434 3.180", "Se 2.982 5.416 3.184", "Zn 3.741 7.739 3.620", "Se -0.236 7.750 3.645", "Zn 0.532 1.559 4.535", "Se 2.987 1.544 4.513", "Zn 3.746 3.866 4.974", "Se -0.231 3.882 4.974"]}, "run_times": ["r²SCAN+rVV10 relaxation of the unit cell in our DFT code, with starts or steps proposed by the learned potential PET-MAD, and its Berry phases, 2 runs (4 atoms): 87 to 141 s each on 8 vCPUs (Intel Xeon).", "r²SCAN+rVV10 relaxations and elastic bands of a clean wall in our DFT code, with starts or steps proposed by the learned potential PET-MAD (108 atoms): 2,400 s on 16 vCPUs (Intel Xeon Platinum 8488C).", "r²SCAN+rVV10 single points in our DFT code, with a search for lower electronic states (108 atoms): 239 s on 16 vCPUs (Intel Xeon 6975P-C).", "LDA relaxation of the unit cell in our DFT code, with starts or steps proposed by the learned potential PET-MAD, and its Berry phases, 2 runs (4 atoms): 85 to 88 s each on 8 vCPUs (Intel Xeon).", "LDA single points in our DFT code, with a search for lower electronic states (108 atoms): 204 s on 16 vCPUs (Intel Xeon Platinum 8488C).", "HSE06 relaxation of the unit cell in our DFT code, with starts or steps proposed by the learned potential PET-MAD, 2 runs (4 atoms): 32 to 44 s each on 8 vCPUs (AMD EPYC, Intel Xeon).", "HSE06 single points in our DFT code, with a search for lower electronic states (108 atoms): 1,578 s on 16 vCPUs (AMD EPYC).", "r²SCAN relaxation of the unit cell in our DFT code, with starts or steps proposed by the learned potential PET-MAD, and its Berry phases, 2 runs (4 atoms): 35 to 72 s each on 8 vCPUs (AMD EPYC, Intel Xeon).", "r²SCAN relaxations and elastic bands of a clean wall in our DFT code, with starts or steps proposed by the learned potential PET-MAD (108 atoms): 1,687 s on 16 vCPUs (Intel Xeon).", "r²SCAN single points in our DFT code, with a search for lower electronic states (108 atoms): 603 s on 16 vCPUs (Intel Xeon).", "PBEsol relaxation of the unit cell in our DFT code, with starts or steps proposed by the learned potential PET-MAD, and its Berry phases, 2 runs (4 atoms): 61 to 63 s each on 8 vCPUs (Intel Xeon).", "PBEsol relaxations and elastic bands of a clean wall in our DFT code, with starts or steps proposed by the learned potential PET-MAD (108 atoms): 1,435 s on 16 vCPUs (Intel Xeon).", "PBEsol single points in our DFT code, with a search for lower electronic states (108 atoms): 132 s on 16 vCPUs (AMD EPYC)."]}